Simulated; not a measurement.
{"formula": "Y6CrBi2", "space_group": "P-62m", "property": "orbital make-up of the electronic states", "method": {"name": "r²SCAN+rVV10, with Löwdin's projections of the states", "program": "our DFT code", "known_error": "In our tests on 61 crystals, our DFT code and VASP agreed within 0.05 eV on a centre and 1 point on a share nine times in ten, but another choice of orbitals often changes a share by 10 to 60% of itself, and typically moves a centre by 0.1 eV, or by 0.3 for an early metal's d and 0.7 for a metal's p."}, "notes": ["Our DFT code projects the states on free atoms' orbitals, made orthogonal by Löwdin's method, and our own script averages over energy, so counts and shares are approximate.", "A shell's centre is the mean energy of the middle 80% of its filled states, over all its element's atoms, and its marks are the means around their 10% and 90% points. Its count includes its share of the bonds, so a formally empty shell has one too.", "Energies are from the Fermi level, and states are counted down to −17 eV. A shell may have gaps between its marks, so its centre is a mean and needn't be a level. Weight in a distant band can pull a mark far out, and the centre too.", "Densities of states are of both spins, and are converged to about 5%, except beside narrow peaks and in dips. Those at the Fermi level are averaged over about 0.1 eV, so beside a steep edge they take in its tail.", "The rest of the states lies in shells that aren't named, such as most elements' outer s, or in no orbital, as between the atoms. Most metals' empty p shells aren't projected on, so their neighbours' counts and shares take in part of that weight.", "The d shell of Y is wide enough to take in part of the neighbours' states, so its weight in the filled states and at the Fermi level can be too high.", "These states are calculated without spin–orbit coupling, which would split Bi 6p.", "The remaining notes are on the crystal's structure and ground state.", "r²SCAN+rVV10 can give a metal moments that are too large, or that the real one lacks, and can choose the wrong order."], "structure": {"cell": {"a": 8.327, "c": 4.345}, "sites": [["Y", "3f", 0.4042, 0, 0], ["Y", "3g", 0.7591, 0, 0.5], ["Cr", "1a", 0, 0, 0], ["Bi", "2d", "1/3", "2/3", 0.5]], "relaxed_in": "r²SCAN+rVV10", "starting_structure": "a calculated one from the Alexandria database"}, "values": {"filled_shells": {"Y 4d": {"electrons_per_atom": 2.1, "centre_eV": -1.49, "lower_mark_eV": -4.3, "upper_mark_eV": -0.3}, "Cr 3d": {"electrons_per_atom": 4.9, "centre_eV": -1.82, "lower_mark_eV": -2.1, "upper_mark_eV": -1.1}, "Bi 6s": {"electrons_per_atom": 1.6, "centre_eV": -11.38, "lower_mark_eV": -11.6, "upper_mark_eV": -10.5}, "Bi 6p": {"electrons_per_atom": 3.9, "centre_eV": -3.01, "lower_mark_eV": -4.2, "upper_mark_eV": -1.4}}, "states_at_the_fermi_level_per_eV_per_atom": 0.51, "mean_states_per_eV_per_atom_in_ranges_from_the_fermi_level": {"−1.5 to 0 eV": 0.8, "−0.3 to 0 eV": 0.54, "0 to 0.3 eV": 0.4, "0 to 1.5 eV": 0.87}, "shares_at_the_fermi_level_percent": {"Y 4d": 82, "Cr 3d": 7, "Bi 6p": 3, "the rest": 8}, "states_at_the_fermi_level_per_eV_per_atom_of_its_element": {"Y 4d": 0.63, "Cr 3d": 0.32, "Bi 6s": 0.005, "Bi 6p": 0.06}}, "ground_state": {"method": "r²SCAN+rVV10", "program": "our DFT code", "energy_above_hull_meV_per_atom": 0, "magnetic_order": "ferrimagnetic"}, "notes_on_the_results": {"notes": ["Within 1.5 eV of the Fermi level the density of states, per eV and atom and averaged over about 0.1 eV, is highest (1.22) at +1.10 eV. Within 1.5 eV of the Fermi level it is lowest (0.33) at +0.25 eV."]}, "run_times": {"this_property": ["Our DFT code, r²SCAN+rVV10 single point with density of states (9 atoms, 200 k-points, 1,215-point k-mesh for the density of states, spin-polarised): 43 s on 16 vCPUs (AMD EPYC)."]}}